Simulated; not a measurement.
{"formula": "ScZrRuRh", "space_group": "F-43m", "property": "Bader charges", "method": {"name": "r²SCAN, with Bader's analysis of the density", "program": "our DFT code", "known_error": "In our tests on over 100 crystals, our DFT code's and VASP's mean charges of an element differed by 0.01 e in the median, and by about 0.3 e at most, in perchlorates, where our DFT code's match a calculation with all the electrons."}, "notes": ["A Bader charge is not an oxidation state: in a salt it's usually smaller, and in an alloy it also counts how the atoms share the space.", "Our own script averages the atoms' charges, and gives any maximum of the density on a bond between two like atoms of a non-metal or metalloid to those atoms.", "Electrons between the atoms, as in an electride, count as an atom's unless the density has a maximum there."], "structure": {"cell": {"a": 6.472}, "sites": [["Sc", "4a", 0, 0, 0], ["Zr", "4b", 0.5, 0.5, 0.5], ["Ru", "4c", 0.25, 0.25, 0.25], ["Rh", "4d", 0.75, 0.75, 0.75]], "relaxed_in": "r²SCAN", "starting_structure": "a calculated one from the Alexandria database"}, "values": {"mean_charges_e": {"Sc": 1.56, "Zr": 1.58, "Ru": -1.54, "Rh": -1.59}, "mean_basin_volumes_Å3": {"Sc": 10.0, "Zr": 13.2, "Ru": 22.4, "Rh": 22.1}}, "ground_state": {"method": "r²SCAN", "program": "our DFT code", "energy_above_hull_meV_per_atom": 36, "magnetic_order": "none"}, "run_times": {"this_property": ["Our DFT code, r²SCAN single point with Bader charges (4 atoms, 15×15×15 k-mesh): 10 s on 4 vCPUs (AMD EPYC)."]}}